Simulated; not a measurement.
{"formula": "C12H8AgF6N6P", "space_group": "P-1", "property": "effective masses", "method": {"name": "r²SCAN+rVV10 without spin–orbit coupling or phonons, as the bare bands' conductivity masses, averaged over each edge's carriers at 300 K", "program": "The DFT code and BoltzTraP2 26.3.1"}, "notes": ["A carrier's mass is the harmonic mean over directions.", "The distance to the next band is the least at one k-point, among the states within 0.1 eV of the edge.", "Values are capped at 50 mₑ. A heavier mass is only rough, and the interpolation's noise can make it far too light.", "Coordinates of k are in the reciprocal axes of the conventional cell.", "The remaining notes are on the crystal's structure and ground state.", "r²SCAN+rVV10 puts Cu's and Ag's filled d levels too high, so such a compound's gap is typically 0.6 to 1.1 eV too narrow, and can close."], "caution": "Some of these results are doubtful; see the notes after them.", "structure": {"cell": {"a": 7.39, "b": 7.347, "c": 7.712, "alpha": 64.16, "beta": 75.63, "gamma": 85.45}, "sites": [["Ag", "1a", 0, 0, 0], ["C", "2i", 0.1434, 0.6202, 0.9255], ["C", "2i", 0.3077, 0.7584, 0.8454], ["C", "2i", 0.3695, 0.1552, 0.313], ["C", "2i", 0.396, 0.9768, 0.291], ["C", "2i", 0.4271, 0.0614, 0.7988], ["C", "2i", 0.4801, 0.7094, 0.7564], ["P", "1g", 0, 0.5, 0.5], ["N", "2i", 0.0263, 0.3007, 0.0509], ["N", "2i", 0.1734, 0.4246, 0.9731], ["N", "2i", 0.282, 0.9321, 0.8656], ["H", "2i", 0.2338, 0.1891, 0.3831], ["H", "2i", 0.2823, 0.8682, 0.3414], ["H", "2i", 0.3994, 0.1984, 0.8201], ["H", "2i", 0.5048, 0.4313, 0.2582], ["F", "2i", 0.0448, 0.6635, 0.5733], ["F", "2i", 0.1433, 0.3469, 0.6173], ["F", "2i", 0.1695, 0.5977, 0.304]], "relaxed_in": "r²SCAN+rVV10", "starting_structure": "a measured one from the Crystallography Open Database"}, "values": {"electron_mass_mₑ": 2.0, "electron_masses_by_direction_mₑ": {"along b": 0.73, "at 3° from a": 7.8, "normal to the ab plane": "over 50"}, "electron_density_of_states_mass_mₑ": 5.2, "effective_density_of_conduction_states_at_300_K_per_cm3": 3e+20, "conduction_bottom_at": "Γ", "distance_to_the_next_conduction_band_eV": 0.54, "hole_mass_mₑ": 1.6, "hole_masses_by_direction_mₑ": {"along b": 0.55, "at 5° from a": "over 50", "at 2° from the normal to the ab plane": "over 50"}, "hole_density_of_states_mass_mₑ": 7.0, "effective_density_of_valence_states_at_300_K_per_cm3": 4.7e+20, "valence_top_at": "zone-boundary point k = (0.5, 0, 0.5)", "distance_to_the_next_valence_band_eV": 1.65}, "ground_state": {"method": "r²SCAN+rVV10", "program": "dft", "energy_above_hull_meV_per_atom": 275, "magnetic_order": "none"}, "notes_on_the_results": {"notes": ["Electrons, whose edge lies at Γ: 0.73 mₑ along b, 7.78 at 3° from a and 2000 normal to the ab plane, with a harmonic mean of 2.01. Their density-of-states mass, with all bands and valleys, is 5.21 mₑ. At the edge's own wavevector, the next band lies 0.69 eV higher. Among the states within 0.1 eV of the edge, that vertical distance falls to about 0.54 eV.", "Holes, whose edge lies at the zone-boundary point k = (0.5, 0, 0.5): 0.55 mₑ along b, 130 at 5° from a and 1400 at 2° from the normal to the ab plane, with a harmonic mean of 1.64. Their density-of-states mass, with all bands and valleys, is 7.01 mₑ. At the edge's own wavevector, the next band lies 1.73 eV lower. Among the states within 0.1 eV of the edge, that vertical distance falls to about 1.65 eV.", "The gap of these bands, 0.52 eV, is well under HSE06's with spin–orbit coupling, 1.59, so their edges may be other states than the real ones, or have other shapes."], "on_the_method": {"known_error": "These bands' gap is far from HSE06's, which our tests don't cover, and a light band's mass can then be off by a factor of two or more."}}, "run_times": {"this_property": ["r²SCAN+rVV10 single point with band energies, 6 runs (34 atoms, 80 k-points): from 15 s (bands at 1 k-point) to 34 s (bands at 263 k-points) on 16 vCPUs (AMD EPYC), summing to 2.6 min.", "BoltzTraP2, band interpolation and Boltzmann transport (34 atoms, 2 bands, 602 irreducible k-points): 5 s on 4 vCPUs (Intel Xeon).", "Together these used 43 vCPU-minutes."]}}